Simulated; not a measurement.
{"formula": "Cu2GaAlO4", "space_group": "P-3m1", "property": "Seebeck coefficient against doping and temperature", "of": {"carriers": "electrons"}, "method": {"name": "Boltzmann equation at a constant relaxation time, on r²SCAN's bands with spin–orbit coupling", "program": "The DFT code and BoltzTraP2 26.3.1", "known_error": "In our only tests with gaps over 1 eV in r²SCAN, on three oxides and TiCoSb, whose gaps reach 2.2 eV, it fell short of all 14 measured coefficients, typically by a third. Our checks add no k-points between the lines that a note describes, so a value can occasionally be off by several times what they show, above all where many bands cross near an edge, as in a supercell."}, "notes": ["Each mass is that of one parabolic band with as many electrons and the same conductivity or Seebeck coefficient.", "The values without an axis are for grains of all orientations side by side.", "While one sign of carrier conducts, the coefficient depends on how the relaxation time changes with energy, and not on its length. The second set of values has scattering in proportion to the density of states, which in doped crystals missed measurements by more, nearly always falling short, and sometimes had the wrong sign.", "The highest power factor is sought among the dopings of 10¹⁷ to 10²¹ per cm³ that give the coefficient the carriers' own sign, and leave the Fermi level within 0.5 eV of the gap.", "Doping only moves the Fermi level in the static crystal's bands, which is crude at 10²¹ per cm³. Phonon drag and polarons are left out, and whether the crystal can be so doped or so heated isn't calculated.", "The remaining notes are on the crystal's structure and ground state.", "r²SCAN binds monovalent Cu in oxides too weakly against divalent Cu and the metal, by about 0.1 eV for each Cu atom in our test against measurement. So it makes Cu₂O unstable against CuO and Cu, though the real one is stable.", "r²SCAN puts Cu's and Ag's filled d levels too high, so such a compound's gap is typically 0.8 to 1.5 eV too narrow, and can close."], "caution": "Some of these results are doubtful; see the notes after them.", "values": {"net_doping_per_cm3": [1e+18, 1e+19, 1e+20, 1e+21], "seebeck_coefficient_microvolt_per_K": {"300 K": [-425, -233, -80, null], "600 K": [-516, -320, -141, null], "900 K": [-568, -371, -184, -47]}, "seebeck_coefficient_with_scattering_by_density_of_states_microvolt_per_K": {"300 K": [-379, -190, -51, null], "600 K": [-466, -271, -98, null], "900 K": [-516, -319, -135, -18]}, "seebeck_coefficient_by_axis_microvolt_per_K": {"a": {"300 K": [-425, -233, -80, null], "600 K": [-517, -321, -142, null], "900 K": [-572, -374, -188, -53]}, "c": {"300 K": [-426, -234, -80, null], "600 K": [-516, -319, -139, null], "900 K": [-564, -367, -178, -35]}}, "conductivity_over_relaxation_time_1e18_per_ohm_m_s": {"300 K": [0.047, 0.47, 4.5, null], "600 K": [0.045, 0.45, 4.3, null], "900 K": [0.043, 0.43, 4.1, 28]}, "conductivity_over_relaxation_time_by_axis_1e18_per_ohm_m_s": {"a": {"300 K": [0.04, 0.4, 3.8, null], "600 K": [0.038, 0.38, 3.6, null], "900 K": [0.036, 0.36, 3.5, 27]}, "c": {"300 K": [0.062, 0.62, 5.9, null], "600 K": [0.059, 0.59, 5.7, null], "900 K": [0.055, 0.55, 5.3, 30]}}, "undoped_seebeck_coefficient_microvolt_per_K": {"900 K": -509}, "undoped_seebeck_coefficient_with_scattering_by_density_of_states_microvolt_per_K": {"900 K": -897}, "undoped_seebeck_coefficient_by_axis_microvolt_per_K": {"a": {"900 K": -311}, "c": {"900 K": -858}}, "undoped_conductivity_over_relaxation_time_1e18_per_ohm_m_s": {"900 K": 0.00053}, "undoped_conductivity_over_relaxation_time_by_axis_1e18_per_ohm_m_s": {"a": {"900 K": 0.00051}, "c": {"900 K": 0.00058}}, "undoped_carriers_of_each_sign_per_cm3": {"900 K": 9900000000000000.0}, "fermi_level_above_the_conduction_band_bottom_eV": {"300 K": [-0.06, 0.0, 0.12, null], "600 K": [-0.18, -0.06, 0.1, null], "900 K": [-0.32, -0.14, 0.07, 0.5]}, "conductivity_mass_in_electron_masses": {"300 K": [0.59, 0.6, 0.63, null], "600 K": [0.62, 0.63, 0.65, null], "900 K": [0.66, 0.66, 0.69, 1.0]}, "seebeck_mass_in_electron_masses": {"300 K": [0.59, 0.59, 0.6, null], "600 K": [0.6, 0.6, 0.6, null], "900 K": [0.6, 0.6, 0.6, 0.52]}, "highest_power_factor_over_relaxation_time_1e10_W_per_m_K2_s": {"300 K": 3.2, "600 K": 8.6, "900 K": 14}, "doping_at_that_power_factor_per_cm3": {"300 K": 4e+19, "600 K": 1e+20, "900 K": 2e+20}, "seebeck_coefficient_at_that_power_factor_microvolt_per_K": {"300 K": -134, "600 K": -141, "900 K": -150}, "gap_of_these_bands_eV": 1.71}, "structure": {"cell": {"a": 2.905, "c": 11.375}, "sites": [["Cu", "2d", "1/3", "2/3", 0.2534], ["Ga", "1a", 0, 0, 0], ["Al", "1b", 0, 0, 0.5], ["O", "2d", "1/3", "2/3", 0.0905], ["O", "2d", "1/3", "2/3", 0.4167]], "relaxed_in": "r²SCAN", "starting_structure": "a calculated one from the Open Quantum Materials Database"}, "ground_state": {"method": "r²SCAN", "program": "dft", "energy_above_hull_meV_per_atom": 10, "magnetic_order": "none"}, "notes_on_the_results": {"notes": ["The bands have a gap of 1.71 eV, against a gap of 1.72 eV without spin–orbit coupling.", "Within 0.3 eV of their bottom, the conduction bands have minima at Γ (one valley).", "The sums count the calculated bands' states within 1.2 eV of the band edges, with BoltzTraP2's limit on the Fermi function's argument (fd._FD_XMAX) set to 60. For the second set, our script finds the mean squared velocity at each energy in bins of 0.005 meV, on up to eight randomly shifted k-meshes.", "BoltzTraP2 interpolated the bands from 529 k-points that symmetry leaves distinct, and misses further points near the edges by about 1 meV. The crystal's lattice planes lie up to 11.4 Å apart, so each k-point near a band edge was put on a line of 16 across the zone, at right angles to those planes. As a check, the sums were repeated with lines of half as many, and with a Fourier series that is smoother from one line to the next, each time with other random shifts. That changes the given tables of Seebeck coefficients and conductivities by 1% or less, with a coefficient's size taken as at least 86 μV/K and at most 500.", "The undoped values hang on the gap, and the coefficient above all on the assumption that electrons and holes have the same relaxation time. At 900 K they hold only for a perfect crystal, since a real one's defects can outnumber so few carriers. At 300 and 600 K so few carriers cross the gap that they aren't given.", "A null Seebeck coefficient at one doping is where the Fermi level would lie over 0.5 eV beyond the gap, which wasn't calculated."]}, "run_times": {"this_property": ["r²SCAN+SOC single point with band energies, 2 runs (8 atoms, 128 k-points): 9 s (bands at 77 k-points) and 12 s (bands at 200 k-points) on 16 vCPUs (AMD EPYC).", "r²SCAN+SOC single point with band energies, 2 runs (8 atoms, 128 k-points, bands at 149 k-points): 31 to 70 s each on 4 vCPUs (Intel Xeon).", "BoltzTraP2, band interpolation and Boltzmann transport, 3 runs (8 atoms, 8 bands): from 20 s (281 irreducible k-points) to 36 s (529 irreducible k-points) on 4 vCPUs (AMD EPYC), summing to 78 s.", "BoltzTraP2, band interpolation and search for valleys (8 atoms, 8 bands, 237 irreducible k-points): 3 s on 4 vCPUs (AMD EPYC).", "Together these used 18 vCPU-minutes."]}}